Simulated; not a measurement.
{"formula": "Sr2TiPd3Sb4", "space_group": "P-4m2", "property": "magnetic ground state among collinear orders", "method": {"name": "r²SCAN", "program": "dft", "known_error": "On metals with no moment on V to Ni or in an f shell in our tests, it told rightly whether a magnet has a net moment or is an antiferromagnet in 4 of 7, gave moments to 7 of 18 that have no magnetic order, and made weak magnets' moments several times too large. Its competing phases and elements may have used any of our builds. Put on one zero, their energies agreed within 0.13 meV per atom in nine of ten, but about one magnetic run in fifty ended in another state."}, "notes": ["The moments are spins alone, and a site's is that within a sphere whose radius is about 0.4 of its atom's shortest bond.", "A label such as Pd1 counts that element's sites, in the structure's order.", "The values with spin–orbit coupling rest on a further run, with no atom moved and the spins started along c. All the others leave it out.", "r²SCAN can give a metal moments that are too large, or that the real one lacks, and can choose the wrong order."], "caution": "Some of these results are doubtful; see the notes after them.", "structure": {"cell": {"a": 4.567, "c": 11.431}, "sites": [["Sr", "2g", 0, 0.5, 0.2577], ["Ti", "1a", 0, 0, 0], ["Pd", "1b", 0.5, 0.5, 0], ["Pd", "2g", 0, 0.5, 0.6304], ["Sb", "1c", 0.5, 0.5, 0.5], ["Sb", "1d", 0, 0, 0.5], ["Sb", "2g", 0, 0.5, 0.8663]], "relaxed_in": "r²SCAN", "starting_structure": "a calculated one from the Alexandria database"}, "values": {"magnetic_order": "antiferromagnetic", "kind_of_order_is_decided_in_this_method": false, "net_moment_μB_per_formula_unit": 0.0, "site_moments_μB": {"Ti": [0.54, -0.54], "Pd1": [0.03, -0.03], "Sb3": [0.03, -0.03]}, "with_spin_orbit": {"sizes_of_spin_moments_μB": {"Ti": 0.6}}, "without_it_on_the_same_k_points": {"sizes_of_spin_moments_μB": {"Ti": 0.59}}, "list_of_orders": [{"order": "the ground state's order (spins opposed in none of the Ti–Ti pairs at 4.57 Å and all at 11.43 Å)", "energy_meV_per_magnetic_atom": -2.8}, {"order": "parallel spins", "energy_meV_per_magnetic_atom": 0}, {"order": "spins opposed in 1/4 of the Ti–Ti pairs at 4.57 Å and all at 11.43 Å", "energy_meV_per_magnetic_atom": 10.8}, {"order": "no moments", "energy_meV_per_magnetic_atom": 35}]}, "ground_state": {"method": "r²SCAN", "program": "dft", "energy_above_hull_meV_per_atom": 27}, "notes_on_the_results": {"notes": ["By their coarse meshes of k-points, the list's energies can be several meV off.", "The magnetic order is undecided, since the lowest states are too close to rank with confidence. One of them has a net moment of 0.4 μB per formula unit, and the values are for another. Spins are parallel out to 10.21 Å, and opposed in all of the Ti–Ti pairs at 11.43 Å and in all at 12.31 Å. The spins form alternating (001) layers, 11.4 Å apart.", "This is the lowest state found from eight collinear starts. The list's distances and energies, per Ti, are from rougher runs with fewer k-points, on the structure relaxed from parallel spins. With the full k-points, and relaxed only where that promised a gain, this state lies 3.0 meV per Ti below parallel spins. Relaxing this order promised next to no gain, so its structure is the one to which the parallel start relaxed."]}}